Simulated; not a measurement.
{"formula": "Ca11Bi10", "space_group": "I4/mmm", "property": "surface energy and work function", "of": {"face": "(1 1 0)", "terminations": ["Ca2Bi (out of Ca4Bi), with Ca at 0.60 Å beneath it as cut", "2 Ca (out of Ca4Bi), with Ca4Bi8 at 2.17 Å beneath it as cut"]}, "method": {"name": "r²SCAN+rVV10 on a slab", "program": "dft", "known_error": "In our r²SCAN tests, work functions were 0.2 eV too low on average and up to 0.7 (37 faces of 16 crystals), and five elements' mean surface energies within 21% of measurement; compounds' are untested."}, "notes": ["The surface stress is rough: in our test on one face of a metal, it went from 0.8 to 1.9 N/m with the mesh and the thickness.", "The cut shares one plane's atoms unevenly between the two sides, and a face that ends in a whole plane can have very different values.", "The cut breaks 19.7 Ca–Bi (3.01 to 3.68 Å), 9.2 Ca–Ca (3.81 to 4.05 Å) and 1.3 Bi–Bi (3.18 Å) bonds per nm², for the two new faces together.", "The slab's two sides differ, so its energy and stress are their means, and any pair of numbers is in the order of the terminations.", "The slab is bare and stoichiometric. A learned potential (PET-OMat) chose its cut and starting positions, from which r²SCAN+rVV10 relaxed it, with its middle held. A reconstruction may have been missed, and no other thickness was tried.", "The values leave out spin–orbit coupling."], "caution": "Some of these results are doubtful; see the notes after them.", "structure": {"cell": {"a": 12.224, "c": 17.661}, "sites": [["Ca", "4e", 0, 0, 0.3354], ["Ca", "8h", 0.1618, 0.1618, 0], ["Ca", "16n", 0, 0.251, 0.1902], ["Ca", "16n", 0, 0.3414, 0.3968], ["Bi", "4d", 0, 0.5, 0.25], ["Bi", "4e", 0, 0, 0.1282], ["Bi", "8h", 0.3699, 0.3699, 0], ["Bi", "8i", 0.3473, 0, 0], ["Bi", "16m", 0.2046, 0.2046, 0.3269]], "relaxed_in": "r²SCAN+rVV10", "starting_structure": "a calculated one from the Materials Project", "slab": {"atoms": 84, "thickness_A": 17.3, "surface_cell": {"a": 12.36, "b": 12.36, "gamma": 91.2}}}, "values": {"mean_surface_energy_J_per_m2": 0.69, "work_function_eV": [3.49, 2.53], "mean_tensile_surface_stress_averaged_over_directions_N_per_m": 0.6, "outer_atoms_move_out_from_slab_middle_A": [{"Ca": -0.59, "Bi": 0.12}, {"Ca": -0.54}]}, "ground_state": {"method": "r²SCAN+rVV10", "program": "dft", "energy_above_hull_meV_per_atom": 0, "magnetic_order": "none"}, "notes_on_the_results": {"notes": ["Another cut of this face gives 0.75 J/m².", "Another cut of this face, which the learned potential puts about as low or lower, wasn't calculated to the end or failed a check.", "The remaining notes are on the crystal's structure and ground state.", "Spin–orbit coupling takes the ground state's density of states at the Fermi level from 0.26 to 0.18 per eV per atom."]}, "run_times": {"this_property": ["The learned potential PET-OMat, first guess at the structure, which DFT may not use (42 atoms): 10 s on 4 vCPUs (AMD EPYC).", "The learned potential PET-OMat, screening and relaxations of candidate slabs, 4 runs: from 1.7 min (at most 112 atoms, 1 face) to 8.3 min (at most 161 atoms, 5 faces) on 16 vCPUs (AMD EPYC), summing to 18 min.", "r²SCAN+rVV10 relaxation in a fixed cell, 8 runs (84 atoms, 9 k-points, cell with vacuum): from 80 s (7 steps) to 4.8 min (6 steps) on 16 vCPUs (AMD EPYC), summing to 22 min.", "r²SCAN+rVV10 single point, 11 runs: from 97 s (42 atoms, 200 k-points) to 6.0 min (84 atoms, 25 k-points, cell with vacuum) on 16 vCPUs (AMD EPYC), summing to 32 min.", "Together these used 19 vCPU-hours.", "These runs were for 8 cuts of its faces together."]}}